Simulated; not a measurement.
{"formula": "Fe2RuRh9", "space_group": "P4/mmm", "property": "magnetic ground state among collinear orders", "method": {"name": "r²SCAN", "program": "dft", "known_error": "On metals of V to Ni other than oxides and halides in our tests, it told rightly whether a magnet has a net moment or is an antiferromagnet in 82 of 96, made strong magnets' net moments 14% too large on average, and gave moments to 13 of 22 that have no magnetic order. Its competing phases and elements may have used any of our builds. Put on one zero, their energies agreed within 0.13 meV per atom in nine of ten, but about one magnetic run in fifty ended in another state."}, "notes": ["The moments are spins alone, and a site's is that within a sphere whose radius is about 0.4 of its atom's shortest bond.", "A label such as Rh3 counts that element's sites, in the structure's order.", "r²SCAN puts the magnetic metals Cr, Fe and Co too low in energy beside many of their compounds, so one that has been made can seem unstable, most of all where that element is among its competing phases.", "Plain r²SCAN's moments in the antiferromagnetic metals that we tested were about right where the measured ones are large, but 1 to 2 μB too high where those are about 2 μB or less. Plain r²SCAN also gives moments, small or large, to many metals that have no magnetic order."], "caution": "Some of these results are doubtful; see the notes after them.", "values": {"magnetic_order": "antiferromagnetic", "kind_of_order_is_decided_in_this_method": true, "net_moment_μB_per_formula_unit": 0.0, "site_moments_μB": {"Fe": [3.38, -3.38], "Rh3": [0.28, -0.28], "Rh4": [0.16, -0.16]}, "list_of_orders": [{"order": "spins opposed in none of the Fe–Fe pairs at 3.70 Å, none at 3.78 Å and all at 7.68 Å", "energy_meV_per_magnetic_atom": -7.3}, {"order": "the ground state's order (spins opposed in all of the Fe–Fe pairs at 3.70 Å, none at 3.78 Å and all at 7.68 Å)", "energy_meV_per_magnetic_atom": -3.9}, {"order": "parallel spins", "energy_meV_per_magnetic_atom": 0}, {"order": "spins opposed in all of the Fe–Fe pairs at 3.70 Å, none at 3.78 Å and none at 7.68 Å", "energy_meV_per_magnetic_atom": 8.5}]}, "structure": {"cell": {"a": 3.784, "c": 11.347}, "sites": [["Fe", "2g", 0, 0, 0.3378], ["Ru", "1a", 0, 0, 0], ["Rh", "1c", 0.5, 0.5, 0], ["Rh", "2e", 0, 0.5, 0.5], ["Rh", "2h", 0.5, 0.5, 0.3332], ["Rh", "4i", 0, 0.5, 0.1659]], "relaxed_in": "r²SCAN", "starting_structure": "a calculated one from the Alexandria database"}, "ground_state": {"method": "r²SCAN", "program": "dft", "energy_above_hull_meV_per_atom": 21}, "notes_on_the_results": {"notes": ["By their coarse meshes of k-points, the list's energies can be several meV off.", "Spins are opposed in all of the Fe–Fe pairs at 3.68 Å and in none at 3.78 Å. The spins form alternating (001) layers, 3.7 to 7.7 Å apart.", "This is the lowest state found from 15 collinear starts. The list's distances and energies, per Fe, are from rougher runs with fewer k-points, on the structure relaxed from parallel spins. With the two compared states relaxed and with the full k-points, this state lies 8.4 meV per Fe below parallel spins. The order that is lowest in the list ends 0.5 meV per Fe above this one. The list leaves out further states, from +11.3 up."]}}